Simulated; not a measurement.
{"formula": "Sr2SnBiP", "space_group": "P2_1/m", "property": "spin–orbit splittings at the band edges", "method": {"name": "r²SCAN with spin–orbit coupling", "program": "dft", "known_error": "In our tests on 11 semiconductors with no atom heavier than tellurium, r²SCAN's split-off energies were typically 5% under the measured ones (in Carrier and Wei, arXiv:cond-mat/0403409), while its gaps are usually too narrow, and its spin splittings have had only one test against measurement (Sakano et al., arXiv:1205.3005)."}, "notes": ["The bands, and so the gap, were made self-consistent with spin–orbit coupling, with no atom moved.", "The crystal has an inversion, which with time reversal keeps every level twofold, so no band's spins are split.", "Coordinates of k are in the reciprocal axes of the conventional cell.", "The remaining notes are on the crystal's structure and ground state.", "The ground state's two gaps alone don't show whether spin–orbit coupling has inverted the bands.", "Without spin–orbit coupling, the gap in r²SCAN+rVV10 of a compound of Pb, Bi or Po can be far wider than the real one, as it is in PbTe and Bi₂Te₃.", "With spin–orbit coupling a gap in r²SCAN+rVV10 is usually too narrow, unless the bands are inverted, so it needn't be nearer the real one than the gap without."], "caution": "Some of these results are doubtful; see the notes after them.", "values": {"r²SCAN_gap_without_the_coupling_eV": 0.47, "r²SCAN_gap_with_the_coupling_eV": 0.3, "valence_top_at": "Γ", "conduction_bottom_at": "zone-boundary point k = (0.5, 0, 0)", "valence_spin_splitting_meV": 0, "valence_spin_splitting_coefficient_α_eV_Å": 0, "conduction_spin_splitting_meV": 0, "conduction_spin_splitting_coefficient_α_eV_Å": 0}, "structure": {"cell": {"a": 7.124, "b": 4.492, "c": 10.996, "beta": 105.62}, "sites": [["Sr", "2e", 0.1285, 0.25, 0.3648], ["Sr", "2e", 0.7746, 0.25, 0.0107], ["Sn", "2e", 0.3424, 0.25, 0.7804], ["Bi", "2e", 0.6381, 0.25, 0.3923], ["P", "2e", 0.0013, 0.25, 0.8238]], "relaxed_in": "r²SCAN+rVV10", "starting_structure": "a calculated one from the Alexandria database"}, "ground_state": {"method": "r²SCAN+rVV10", "program": "dft", "energy_above_hull_meV_per_atom": 54, "magnetic_order": "none"}, "notes_on_the_results": {"notes": ["In so narrow a gap the coupling may have inverted the bands, which this calculation doesn't check.", "Without the coupling, the valence edge at Γ has three levels within 682 meV. With it, the second pair of levels there lies 427 meV lower than the first, and the third 971 meV lower. The closest fit to one threefold level has a split-off energy of 590 meV. That doesn't count as a value, since levels so far apart may be unrelated, and fit by chance.", "Without the coupling, the conduction edge isn't a threefold level that lies clear of the other bands, so it gets no split-off energy."]}, "run_times": {"this_property": ["r²SCAN single point, 2 runs (10 atoms): 10 s (36 k-points) and 15 s (120 k-points) on 4 vCPUs (AMD EPYC).", "r²SCAN single point with band energies, 2 runs (10 atoms, 72 k-points): 9 s (bands at 47 k-points) and 15 s (bands at 124 k-points) on 16 vCPUs (AMD EPYC).", "r²SCAN single point with band energies (10 atoms, 72 k-points, bands at 11 k-points): 13 s on 4 vCPUs (AMD EPYC).", "r²SCAN+SOC single point with band energies (10 atoms, 48 k-points, with a search for the band edges over many further k-points): 14 s on 16 vCPUs (AMD EPYC).", "Together these used 13 vCPU-minutes."]}}